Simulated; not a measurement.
{"formula": "Nb6PtAu", "space_group": "Pm-3", "property": "orbital make-up of the electronic states", "method": {"name": "r²SCAN, with Löwdin's projections of the states", "program": "our DFT code", "known_error": "In our tests on 61 crystals, our DFT code and VASP agreed within 0.05 eV on a centre and 1 point on a share nine times in ten, but another choice of orbitals often changes a share by 10 to 60% of itself, and typically moves a centre by 0.1 eV, or by 0.3 for an early metal's d and 0.7 for a metal's p."}, "notes": ["Our DFT code projects the states on free atoms' orbitals, made orthogonal by Löwdin's method, and our own script averages over energy, so counts and shares are approximate.", "A shell's centre is the mean energy of the middle 80% of its filled states, over all its element's atoms, and its marks are the means around their 10% and 90% points. Its count includes its share of the bonds, so a formally empty shell has one too.", "Energies are from the Fermi level, and states are counted down to −12 eV, or −17 for Nb 4d. A shell may have gaps between its marks, so its centre is a mean and needn't be a level. Weight in a distant band can pull a mark far out, and the centre too.", "Densities of states are of both spins, and are converged to about 5%, except beside narrow peaks and in dips. Those at the Fermi level are averaged over about 0.1 eV, so beside a steep edge they take in its tail.", "The rest of the states lies in shells that aren't named, such as most elements' outer s, or in no orbital, as between the atoms. Most metals' empty p shells aren't projected on, so their neighbours' counts and shares take in part of that weight.", "These states are calculated without spin–orbit coupling, which would split Au 5d and Pt 5d."], "values": {"filled_shells": {"Nb 4d": {"electrons_per_atom": 4.3, "centre_eV": -2.22, "lower_mark_eV": -5.3, "upper_mark_eV": -0.5}, "Pt 5d": {"electrons_per_atom": 8.7, "centre_eV": -4.4, "lower_mark_eV": -5.0, "upper_mark_eV": -2.2}, "Au 5d": {"electrons_per_atom": 9.4, "centre_eV": -5.76, "lower_mark_eV": -6.1, "upper_mark_eV": -3.9}}, "states_at_the_fermi_level_per_eV_per_atom": 1.25, "mean_states_per_eV_per_atom_in_ranges_from_the_fermi_level": {"−1.5 to 0 eV": 0.85, "−0.3 to 0 eV": 0.83, "0 to 0.3 eV": 1.38, "0 to 1.5 eV": 0.81}, "shares_at_the_fermi_level_percent": {"Nb 4d": 84, "Pt 5d": 6, "Au 5d": 3, "the rest": 8}, "states_at_the_fermi_level_per_eV_per_atom_of_its_element": {"Nb 4d": 1.39, "Pt 5d": 0.57, "Au 5d": 0.27}}, "structure": {"cell": {"a": 5.194}, "sites": [["Nb", "6f", 0.2457, 0, 0.5], ["Pt", "1a", 0, 0, 0], ["Au", "1b", 0.5, 0.5, 0.5]], "relaxed_in": "r²SCAN", "starting_structure": "a calculated one from the Materials Project"}, "ground_state": {"method": "r²SCAN", "program": "our DFT code", "energy_above_hull_meV_per_atom": 12, "magnetic_order": "none"}, "notes_on_the_results": {"notes": ["Within 1.5 eV of the Fermi level the density of states, per eV and atom and averaged over about 0.1 eV, is highest (1.42) at +0.10 eV. It stays above half of that from −0.18 to +0.83 eV. Within 1.5 eV of the Fermi level it is lowest (0.37) at +1.15 eV."]}, "run_times": {"this_property": ["Our DFT code, r²SCAN single point with density of states (8 atoms, 7×7×7 k-mesh, 13×13×13 k-mesh for the density of states): 28 s on 4 vCPUs (Intel Xeon)."]}}